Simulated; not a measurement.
{"formula": "Mn(CO3)(SO4)", "space_group": "P2_1/m", "property": "Bader charges", "method": {"name": "r²SCAN+U+rVV10 (U = 1.7 eV on Mn), with Bader's analysis of the density", "program": "our DFT code", "known_error": "In our tests on over 100 crystals, our DFT code's and VASP's mean charges of an element differed by 0.01 e in the median, and by about 0.3 e at most, in perchlorates, where our DFT code's match a calculation with all the electrons."}, "notes": ["Sites are numbered by element in the order of the structure's list, and are given only where an element's atoms differ by 0.05 e or more.", "A Bader charge is not an oxidation state: in a salt it's usually smaller, and in an alloy it also counts how the atoms share the space.", "Our own script averages the atoms' charges, and gives any maximum of the density on a bond between two like atoms of a non-metal or metalloid to those atoms.", "The remaining notes are on the crystal's structure and ground state.", "In our tests on oxides, the gap in r²SCAN with a U missed measured ones by 0.5 eV on average, and was about as often too wide as too narrow.", "r²SCAN+U+rVV10 can choose the wrong magnetic order, or give one to a crystal that really has none."], "caution": "The crystal's structure or ground state is in some doubt; see the notes after the results.", "structure": {"cell": {"a": 4.977, "b": 6.097, "c": 7.828, "beta": 96.38}, "sites": [["Mn", "2e", 0.208, 0.25, 0.3081], ["C", "2e", 0.2884, 0.25, 0.0219], ["S", "2e", 0.7355, 0.25, 0.5846], ["O", "2e", 0.0473, 0.25, 0.0807], ["O", "2e", 0.335, 0.25, 0.8749], ["O", "2e", 0.4418, 0.25, 0.5285], ["O", "2e", 0.4726, 0.25, 0.1601], ["O", "2e", 0.8805, 0.25, 0.4322], ["O", "4f", 0.1902, 0.5611, 0.3022]], "relaxed_in": "r²SCAN+U+rVV10 (U = 1.7 eV on Mn)", "starting_structure": "a calculated one from the Alexandria database"}, "values": {"mean_charges_e": {"Mn": 2.05, "C": 2.34, "S": 4.14, "O": -1.22}, "charges_of_unlike_sites_e": {"O1": -1.0, "O2": -1.18, "O3": -1.36, "O4": -0.99, "O5": -1.38, "O6": -1.31}, "mean_basin_volumes_Å3": {"Mn": 7.1, "C": 3.5, "S": 3.3, "O": 14.9}}, "ground_state": {"method": "r²SCAN+U+rVV10", "program": "our DFT code", "energy_above_hull_meV_per_atom": 111, "magnetic_order": "antiferromagnetic"}, "notes_on_the_results": {"notes": ["The remaining notes are on the crystal's structure and ground state.", "In rougher runs, whose k-points may differ, another magnetic order lies only 1.4 meV per Mn above the one that is given, and has a gap in r²SCAN+U+rVV10 that is about 0.4 eV wider."]}, "run_times": {"this_property": ["Our DFT code, r²SCAN+U+rVV10 single point with Bader charges (20 atoms, 180 k-points, spin-polarised): 57 s on 16 vCPUs (AMD EPYC)."]}}